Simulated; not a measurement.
{"formula": "TlCoTaS3", "space_group": "P2_1/m", "property": "relaxed structure and formation energy", "method": {"name": "r²SCAN", "program": "our DFT code", "known_error": "On magnetic metals in our tests, it missed measured formation enthalpies by 0.08 eV per atom and volumes by 2% on average. Its competing phases and elements may have used any of our builds. Put on one zero, their energies agreed within 0.13 meV per atom in nine of ten, but about one magnetic run in fifty ended in another state."}, "notes": ["A learned potential took the relaxation's first steps, and DFT finished it. No distortion of lower symmetry was looked for, except any that an order of spins or orbitals brings, so the crystal may be unstable against one.", "The values with spin–orbit coupling rest on a further run, with no atom moved and the spins started along c. All the others leave it out. In our tests on six compounds, our DFT code and VASP differed by 0.01 eV per atom on average in the coupling's effect on the formation energy.", "The hull is built from a list of measured and predicted phases of these elements, in the same method. Most of those were relaxed by a learned potential and then loosely by DFT, which in a few left the potential's cell as it was.", "In our tests the cohesive energies of 22 transition metals missed by 0.4 eV per atom on average, and a compound carries its elements' errors in proportion.", "Without spin–orbit coupling, which lowers free atoms of Tl, Pb, Bi and Po, the cohesive energy is too high.", "The states at the Fermi level are averaged over about 0.1 eV.", "A label such as S1 counts that element's sites, in the structure's order.", "Our list of phases has no other structure of this formula, so none was compared.", "Without a U, r²SCAN can turn an insulating sulfide or selenide with moments into a metal, as r²SCAN did GaV₄S₈ in our tests, though most such metals had no gap in HSE06 either.", "r²SCAN can give a metal moments that are too large, or that the real one lacks, and can choose the wrong order.", "r²SCAN puts the magnetic metals Cr, Fe and Co too low in energy beside many of their compounds, so this crystal's energy above the hull may be too high."], "caution": "Some of these results are doubtful; see the notes after them.", "structure": {"cell": {"a": 8.03, "b": 3.48, "c": 9.876, "beta": 116.56}, "sites": [["Tl", "2e", 0.2031, 0.25, 0.2049], ["Co", "2e", 0.4185, 0.25, 0.8945], ["Ta", "2e", 0.794, 0.25, 0.3239], ["S", "2e", 0.4146, 0.25, 0.6655], ["S", "2e", 0.7341, 0.25, 0.0638], ["S", "2e", 0.9507, 0.25, 0.6172]], "relaxed_in": "r²SCAN", "before_relaxation": {"source": "a calculated one from the Alexandria database", "space_group": "P2_1/m", "cell": {"a": 8.487, "b": 3.476, "c": 9.375, "beta": 115.34}, "sites": [["Tl", "2e", 0.25, 0.25, 0.2338], ["Co", "2e", 0.4164, 0.25, 0.8887], ["Ta", "2e", 0.7982, 0.25, 0.3295], ["S", "2e", 0.3905, 0.25, 0.6397], ["S", "2e", 0.7101, 0.25, 0.049], ["S", "2e", 0.9679, 0.25, 0.6347]]}}, "values": {"formation_energy_eV_per_atom": -0.836, "energy_above_hull_meV_per_atom": 23, "cohesive_energy_eV_per_atom": 4.77, "band_gap_eV": 0.0, "states_at_fermi_level_per_eV_per_atom": 0.19, "unenhanced_sommerfeld_coefficient_mJ_per_K2_per_mol_of_atoms": 0.45, "density_g_per_cm3": 7.27, "volume_Å3_per_atom": 20.57, "magnetic_order": "ferromagnetic", "kind_of_order_is_decided_in_this_method": false, "net_moment_μB_per_formula_unit": 1.22, "formation_energy_with_spin_orbit_eV_per_atom": -0.808, "band_gap_with_spin_orbit_eV": 0.0, "states_at_fermi_level_with_spin_orbit_per_eV_per_atom": 0.21, "dimensions_of_bonding": 3, "is_polar": false, "nearest_neighbours_Å": {"Co–S": 2.25, "Ta–S": 2.39, "Tl–S": 3.1}, "neighbours": {"Tl": "7 S at 3.10 to 3.39 Å and 2 Tl at 3.48 Å", "Co": "4 S (1 at 2.25, 2 at 2.27 and 1 at 2.33 Å), 2 Co at 2.58 Å and 2 Ta at 2.70 Å [CoS₄ tetrahedron, angles 100 to 115°]", "Ta": "6 S at 2.39 to 2.59 Å, 2 Co at 2.70 Å and 2 Ta at 3.48 Å [TaS₆ octahedron, angles 79 to 103°]", "S1": "1 Co at 2.25 Å, 2 Ta at 2.45 Å and 2 Tl at 3.25 Å", "S2": "3 Co (2 at 2.27 and 1 at 2.33 Å), 1 Ta at 2.39 Å and 3 Tl (1 at 3.38 and 2 at 3.39 Å)", "S3": "3 Ta (2 at 2.55 and 1 at 2.59 Å) and 2 Tl at 3.10 Å"}, "shortest_distances_of_other_pairs_Å": {"Tl–Ta": 3.95, "Tl–Co": 3.99}, "lowest_mixture_of_other_formulas": [{"formula": "Tl2Ta3S6", "space_group": "R32", "share_of_atoms": 0.524, "formation_energy_eV_per_atom": -1.111, "structure_is_by_analogy": true}, {"formula": "CoS", "space_group": "F-43m", "share_of_atoms": 0.238, "formation_energy_eV_per_atom": -0.51, "structure_is_from": "our own calculations"}, {"formula": "Tl3TaS4", "space_group": "I-43m", "share_of_atoms": 0.191, "formation_energy_eV_per_atom": -0.817, "structure_is_from": "the Materials Project"}, {"formula": "Co", "share_of_atoms": 0.048}], "energy_above_that_mixture_meV_per_atom": 23}, "notes_on_the_results": {"notes": ["Through its 7 S, Tl shares faces with 2 Tl and 1 Ta, edges with 2 Tl, 3 Co and 1 Ta, and corners with 5 Co and 8 Ta. Through its 4 S, Co shares edges with 3 Tl, 2 Co and 2 Ta, and corners with 5 Tl, 2 Co (Co–S–Co 100°) and 1 Ta. Through its 6 S, Ta shares a face with 1 Tl, edges with 1 Tl, 2 Co and 4 Ta, and corners with 8 Tl and 1 Co.", "The formation energy is relative to hcp Tl, ferromagnetic fcc Co (lower in r²SCAN than its usual form), bcc Ta and orthorhombic S₈.", "The magnetic order is undecided, since the lowest states are too close to rank with confidence.", "It has no gap, as the valence and conduction bands overlap, by at least 0.66 eV.", "With spin–orbit coupling it has no gap, as the valence and conduction bands, of both spins together, overlap by at least 0.55 eV. Without it there is none, as they overlap by at least 0.61 eV. The two overlaps come from different k-points, so a change in them needn't all be the coupling's."]}, "run_times": {"relaxation_and_ground_state": ["The learned potential PET-OMat, first guess at the structure, which DFT may not use (12 atoms): 11 s on 4 vCPUs (Intel Xeon).", "Our DFT code, r²SCAN single point, 2 runs (12 atoms): 18 s (120 k-points, light settings) and 20 s (40 k-points, spin-polarised) on 4 vCPUs (Intel Xeon).", "Our DFT code, r²SCAN single point, 18 runs (spin-polarised, light settings): from 9 s (12 atoms, 120 k-points) to 1.7 min (48 atoms, 36 k-points) on 16 vCPUs (Intel Xeon), summing to 7.1 min.", "Our DFT code, r²SCAN relaxation, 6 runs (spin-polarised): from 34 s (12 atoms, 336 k-points, 3 steps) to 2.3 min (48 atoms, 48 k-points, 9 steps) on 16 vCPUs, summing to 8.2 min.", "Our DFT code, r²SCAN single point, 3 runs (12 atoms, 120 k-points, spin-polarised, light settings): 14 to 30 s each on 16 vCPUs, summing to 68 s.", "Our DFT code, r²SCAN single point with band energies, 3 runs (12 atoms, 384 k-points, spin-polarised): from 20 s (bands at 49 k-points) to 46 s (bands at 270 k-points) on 16 vCPUs, summing to 96 s.", "Our DFT code, r²SCAN single point with density of states (12 atoms, 72 k-points, 576-point k-mesh for the density of states, spin-polarised): 58 s on 16 vCPUs (Intel Xeon).", "Our DFT code, r²SCAN+SOC single point with density of states (12 atoms, 72 k-points, 576-point k-mesh for the density of states): 74 s on 16 vCPUs (Intel Xeon).", "Our DFT code, r²SCAN+SOC single point with band energies (12 atoms, 72 k-points, bands at 22 k-points): 48 s on 16 vCPUs (Intel Xeon).", "Together these used 5.7 vCPU-hours."]}}